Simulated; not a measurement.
{"material": "amorphous Co₆₀Fe₁₉B₁₆Si₅", "nominal_atomic_percent": {"B": 16.0, "Co": 60.0, "Fe": 19.0, "Si": 5.0}, "how_its_cells_were_made": "The learned potential PET-OMat-S 1.0 cooled 4 melts of about 100 atoms (starting temperature 2600 to 2700 K) at 73 to 75 K/ps, with its pressure corrected to DFT's, to 45% of their starting temperature, and then to 300 K in a few ps. VASP, in r²SCAN at one k-point, with collinear spin from a ferromagnetic start, then relaxed each glass's atoms and volume at 0 K. So fast a quench leaves more disorder than a real glass has, and the composition may really crystallise or unmix.", "cell": "Number 2 of 4. One cell's values scatter about the glass's.", "atoms_in_the_cell": {"B": 16, "Co": 60, "Fe": 19, "Si": 5}, "structure": {"method": "A learned potential's quench, relaxed in r²SCAN by VASP.", "cubic_cell_side_angstrom": 10.086, "positions_angstrom": {"B": [[5.67, 6.92, 9.97], [2.31, 0.48, 6.72], [0.64, 0.77, 9.88], [3.82, 1.03, 0.89], [9.5, 6.69, 8.55], [7.89, 4.39, 4.09], [6.72, 10.08, 3.73], [4.41, 5.71, 9.71], [5.9, 9.35, 5.21], [6.82, 9.75, 0.25], [0.02, 9.57, 3.46], [7.28, 3.96, 7.24], [8.88, 0.23, 6.39], [3.93, 2.82, 3.72], [6.18, 3.4, 0.49], [8.43, 7.48, 4.79]], "Co": [[7.05, 1.59, 1.05], [7.02, 8.28, 8.94], [0.71, 4.88, 7.63], [8.8, 0.15, 9.8], [3.16, 8.78, 7.82], [7.05, 3.47, 2.45], [4.28, 3.48, 9.49], [5.64, 1.68, 3.64], [8.38, 4.05, 0.72], [2.84, 7.04, 3.87], [1.93, 1.8, 0.91], [8.58, 2.25, 7.16], [1.21, 7.37, 7.49], [2.82, 4.02, 6.62], [9.54, 5.84, 1.69], [5.02, 7.6, 5.66], [5.94, 2.37, 7.47], [4.6, 2.82, 1.68], [2.98, 5.19, 1.12], [0.43, 9.77, 1.53], [0.71, 0.07, 5.46], [9.19, 6.56, 6.51], [2.4, 1.91, 5.03], [7.01, 3.17, 5.37], [0.48, 7.88, 4.67], [2.01, 9.37, 3.44], [6.75, 8.08, 3.85], [4.16, 0.34, 5.5], [7.01, 5.92, 5.2], [9.17, 8.56, 7.91], [5.6, 5.27, 1.24], [2.86, 9.38, 1.22], [3.35, 1.07, 2.89], [8.05, 9.77, 2.07], [3.55, 1.9, 7.44], [6.96, 0.87, 5.68], [8.69, 4.74, 8.38], [1.3, 5.44, 3.03], [2.92, 5.41, 8.47], [8.03, 1.62, 3.35], [0.77, 1.45, 3.21], [0.43, 0.38, 7.85], [2.52, 8.6, 5.63], [2.96, 7.37, 9.71], [0.71, 3.95, 0.94], [0.98, 2.46, 6.88], [9.06, 7.84, 2.8], [7.36, 8.41, 6.34], [4.85, 8.99, 9.78], [9.46, 1.88, 1.29], [4.66, 2.76, 5.57], [9.36, 5.8, 4.17], [9.5, 3.63, 3.03], [9.12, 4.24, 5.91], [4.91, 6.97, 8.14], [1.26, 5.82, 5.54], [9.45, 1.94, 5.06], [6.63, 7.87, 1.34], [6.19, 4.71, 8.91], [8.56, 9.54, 4.56]], "Fe": [[2.24, 3.33, 2.69], [5.22, 4.86, 6.61], [3.32, 4.78, 4.49], [7.78, 6.17, 10.02], [7.4, 5.92, 2.69], [5.33, 9.57, 7.41], [7.46, 0.37, 8.0], [10.01, 2.61, 9.16], [4.37, 8.93, 3.62], [1.45, 7.49, 1.81], [5.54, 4.23, 3.85], [4.17, 7.39, 1.59], [5.44, 10.08, 1.86], [1.1, 8.75, 9.49], [0.91, 5.99, 9.85], [2.77, 0.6, 9.1], [9.13, 7.97, 0.41], [7.57, 2.64, 9.17], [5.27, 1.29, 9.54]], "Si": [[2.1, 3.29, 8.9], [5.12, 6.46, 3.6], [0.99, 3.72, 4.76], [3.24, 6.47, 6.5], [7.08, 6.37, 7.51]]}}, "density": {"method": "The volume that VASP's r²SCAN gave after the learned potential's quench.", "known_error": "Against 31 measured amorphous metals it was 3% high on average, and its root-mean-square error in a change was 9%.", "g_per_cm3": 7.95}}